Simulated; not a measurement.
{"formula": "Rb2MgMnCl6", "space_group": "R-3m", "property": "relaxed structure and formation energy", "method": {"name": "r²SCAN+U+rVV10 (U = 1.7 eV on Mn)", "program": "dft", "known_error": "On oxides and halides with a U in our tests, it missed measured formation enthalpies by 0.03 eV per atom and volumes by 2% on average. Its competing phases and elements may have used any of our builds. Put on one zero, their energies agreed within 0.13 meV per atom in nine of ten, but about one magnetic run in fifty ended in another state."}, "notes": ["A learned potential took the relaxation's first steps, and DFT finished it. No distortion of lower symmetry was looked for, except any that an order of spins or orbitals brings, so the crystal may be unstable against one.", "The hull is built from a list of measured and predicted phases of these elements, in the same method. Most of those were relaxed by a learned potential and then loosely by DFT, which in a few left the potential's cell as it was.", "The energies of the metals with a U, and of O₂, F₂ and Cl₂, each have a shift that is fitted to measured formation enthalpies.", "A label such as Rb1 counts that element's sites, in the structure's order.", "The formation energy is relative to bcc Rb, hcp Mg, Mn's fitted energy and Cl₂'s fitted energy.", "Our list of phases has no other structure of this formula, so none was compared.", "Its gap is called direct or indirect in the zone of the magnetic cell, which is twice as large as the crystal's primitive cell and folds its bands.", "In our tests on five chlorides and bromides, the gap in r²SCAN with a U was up to 1.5 eV too narrow.", "r²SCAN+U+rVV10 can choose the wrong magnetic order, or give one to a crystal that really has none."], "values": {"formation_energy_eV_per_atom": -2.082, "energy_above_hull_meV_per_atom": 5, "band_gap_eV": 4.4, "gap_is_direct": true, "least_direct_gap_eV": 4.4, "density_g_per_cm3": 3.0, "volume_Å3_per_atom": 25.6, "magnetic_order": "antiferromagnetic", "kind_of_order_is_decided_in_this_method": true, "net_moment_μB_per_formula_unit": 0.0, "dimensions_of_bonding": 3, "is_polar": false, "nearest_neighbours_Å": {"Mg–Cl": 2.46, "Mn–Cl": 2.51, "Rb–Cl": 3.53}, "neighbours": {"Rb1": "12 Cl (6 at 3.53, 3 at 3.64 and 3 at 3.67 Å) [RbCl₁₂ anticuboctahedron]", "Rb2": "12 Cl (6 at 3.53, 3 at 3.55 and 3 at 3.59 Å) [RbCl₁₂ cuboctahedron]", "Mg": "6 Cl (3 at 2.46 and 3 at 2.51 Å) [MgCl₆ octahedron]", "Mn1 and Mn2": "6 Cl at 2.51 to 2.52 Å [MnCl₆ octahedron, angles 86 to 94°]", "Cl1 and Cl2": "1 Mg at 2.46 to 2.51 Å, 1 Mn at 2.51 to 2.52 Å and 4 Rb at 3.53 to 3.67 Å"}, "shortest_distances_of_other_pairs_Å": {"Mg–Mn": 3.09}, "lowest_mixture_of_other_formulas": [{"formula": "RbMgCl3", "space_group": "P6_3/mmc", "share_of_atoms": 0.5, "formation_energy_eV_per_atom": -2.24, "structure_is_from": "the Materials Project"}, {"formula": "RbMnCl3", "space_group": "P6_3/mmc", "share_of_atoms": 0.5, "formation_energy_eV_per_atom": -1.933, "structure_is_from": "the Materials Project"}], "energy_above_that_mixture_meV_per_atom": 5}, "structure": {"cell": {"a": 7.059, "c": 35.593}, "sites": [["Rb", "6c", 0, 0, 0.1256], ["Rb", "6c", 0, 0, 0.291], ["Mg", "6c", 0, 0, 0.4131], ["Mn", "3a", 0, 0, 0], ["Mn", "3b", 0, 0, 0.5], ["Cl", "18h", 0.1624, 0.8376, 0.4564], ["Cl", "18h", 0.167, 0.833, 0.0409]], "relaxed_in": "r²SCAN+U+rVV10 (U = 1.7 eV on Mn)", "before_relaxation": {"source": "a calculated one from the Alexandria database", "space_group": "R-3m", "cell": {"a": 7.211, "c": 36.126}, "sites": [["Rb", "6c", 0, 0, 0.1248], ["Rb", "6c", 0, 0, 0.291], ["Mg", "6c", 0, 0, 0.4127], ["Mn", "3a", 0, 0, 0], ["Mn", "3b", 0, 0, 0.5], ["Cl", "18h", 0.1586, 0.8414, 0.4564], ["Cl", "18h", 0.1663, 0.8337, 0.0405]]}}, "notes_on_the_results": {"notes": ["Through its 6 Cl, Mg shares a face with 1 Mn, and corners with 3 Mn. Through its 6 Cl, Mn1 shares corners with 6 Mg. Through its 6 Cl, Mn2 shares faces with 2 Mg. That count leaves out Rb.", "The spins lie 7.1 Å or more apart and hardly couple, so they would be paramagnetic at all but the lowest temperatures.", "Occupations of the d shells' natural orbitals, out of 1 for each spin, with U = 1.7 eV on Mn: Mn1, majority 1.00 × 3, 0.99 × 2 and minority 0.09 × 2, 0.03 × 3; Mn2, majority 1.00 × 3, 0.99 × 2 and minority 0.10 × 2, 0.03 × 3."]}, "run_times": {"relaxation_and_ground_state": ["The learned potential PET-OMat, first guess at the structure, which DFT may not use (20 atoms): 9 s on 4 vCPUs (AMD EPYC).", "r²SCAN+U+rVV10 single point, 4 runs (20 atoms, spin-polarised): from 9 s to 18 s (both of those: 25 k-points, light settings) on 4 vCPUs, summing to 51 s.", "r²SCAN+U+rVV10 single point, 9 runs (spin-polarised): from 12 s (20 atoms, 36 k-points, light settings) to 52 s (40 atoms, 54 k-points) on 16 vCPUs, summing to 3.7 min.", "r²SCAN+U+rVV10 relaxation (20 atoms, 25 k-points, spin-polarised, 5 steps): 34 s on 16 vCPUs (AMD EPYC).", "r²SCAN+U+rVV10 single point with band energies, 2 runs (40 atoms, 54 k-points, spin-polarised): 2.5 min (bands at 32 k-points) and 3.2 min (bands at 57 k-points) on 16 vCPUs (Intel Xeon).", "Together these used 2.7 vCPU-hours."]}}